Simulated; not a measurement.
{"formula": "BaSrAu2As2", "space_group": "P-3m1", "property": "Mössbauer parameters", "of": {"nucleus": "197Au"}, "method": {"name": "r²SCAN+rVV10", "program": "dft", "known_error": "Those of linear gold(I) were 11 to 38% too small, and those of square-planar gold(III) up to 1.9 mm/s off, most of all where the measured one is near zero."}, "notes": ["Spin–orbit coupling is left out, which can move the gradients at and beside Au. In our tests it moved some heavy elements' by next to nothing, and Bi's in Bi₂Se₃ by over half.", "The line was fitted to shifts from −1.47 to +2.45 mm/s, so one outside that range may be further off."], "structure": {"cell": {"a": 4.513, "c": 8.721}, "sites": [["Ba", "1a", 0, 0, 0], ["Sr", "1b", 0, 0, 0.5], ["Au", "2d", "1/3", "2/3", 0.2653], ["As", "2d", "1/3", "2/3", 0.7411]], "relaxed_in": "r²SCAN+rVV10", "starting_structure": "a calculated one from the Open Quantum Materials Database"}, "values": {"sites": {"Au": {"isomer_shift_mm_per_s": null, "quadrupole_splitting_mm_per_s": 4.97, "Vzz_1e21_V_per_m2": 46.9, "asymmetry": 0, "Vzz_axis": "along c"}}}, "ground_state": {"method": "r²SCAN+rVV10", "program": "dft", "energy_above_hull_meV_per_atom": 0, "magnetic_order": "none"}, "notes_on_the_results": {"notes": ["The parameters are for atoms at rest. Velocities are for the γ ray of 77.3 keV. The splitting has the sign of eQVzz, for the ground level's tabulated quadrupole moment Q of +547 mb (Stone, IAEA, INDC(NDS)-0833, 2021).", "At Au the isomer shift comes out as +3.31 mm/s.", "By Löwdin's projections in the DFT code, Au's d orbitals hold 9.65 electrons, and dxy + dx²−y² − (dxz + dyz)/2 − dz² is −0.04, with z along the axis of Vzz. These counts move charge from anions to cations, so they compare only between sites with like neighbours, and to about 0.03 electron. A positive imbalance makes Vzz more positive, but uneven p orbitals, which aren't counted, often outweigh it.", "The isomer shift is against a source in Pt, from the density at the nucleus by a straight line that is fitted to the measured shifts of 12 sites. It misses those by nearly a fifth of their range, so the shift isn't given as a value."]}, "run_times": {"this_property": ["r²SCAN+rVV10 single point with electric field gradients (6 atoms, 3,087 k-points): 1.8 min on 4 vCPUs (Intel Xeon).", "r²SCAN+rVV10 single point with electric field gradients on a coarser k-mesh as a check (6 atoms, 1,536 k-points): 24 s on 4 vCPUs (Intel Xeon).", "r²SCAN+rVV10 single point (6 atoms, 726 k-points): 21 s on 4 vCPUs (AMD EPYC).", "Together these used 10 vCPU-minutes."]}}